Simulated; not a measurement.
{"formula": "C10H16MgO14", "space_group": "P2/m", "property": "relaxed structure and formation energy", "method": {"name": "r²SCAN+rVV10", "program": "dft", "known_error": "On molecular and organic crystals with hydrogen in our tests, none with a Hubbard U, it put 14 formation energies 0.1 eV per atom below their measured enthalpies, and made volumes 5% too small, on average. Its competing phases and elements may have used any of our builds. Put on one zero, their energies agreed within 0.13 meV per atom in nine of ten, but about one magnetic run in fifty ended in another state."}, "notes": ["The hull is built from a list of measured and predicted phases of these elements, in the same method. Most of those were relaxed by a learned potential and then loosely by DFT, which in a few left the potential's cell as it was.", "The formation energy leaves out zero-point energy, which matters with so much hydrogen.", "The cohesive energy is relative to free atoms, and not to free molecules.", "An organic compound can lie far above the hull and still keep, since its bonds change only over high barriers.", "The groups are judged by their atoms' distances, and leave out bonds to metals.", "A label such as H1 counts that element's sites, in the structure's order.", "The formation energy is relative to hcp Mg, H₂ molecules, graphite and O₂ molecules.", "Our list of phases has no other structure of this formula, so none was compared.", "In a crystal of molecules, the gap in r²SCAN+rVV10 was typically 35 to 45% narrower than by G₀W₀ in our tests."], "values": {"formation_energy_eV_per_atom": -0.971, "energy_above_hull_meV_per_atom": 81, "cohesive_energy_eV_per_atom": 4.78, "band_gap_eV": 2.95, "gap_is_direct": false, "least_direct_gap_eV": 3.03, "density_g_per_cm3": 1.78, "volume_Å3_per_atom": 8.76, "magnetic_order": "none", "covalent_groups_of_non_metals_per_formula_unit": {"C10H4O8": 1, "H2O": 6}, "dimensions_of_bonding": 0, "is_polar": false, "nearest_neighbours_Å": {"H–O": 0.97, "H–C": 1.08, "C–O": 1.23, "C–C": 1.39, "Mg–O": 2.04}, "neighbours": {"Mg": "6 O (4 at 2.04 and 2 at 2.08 Å) [MgO₆ octahedron]", "H1": "1 C at 1.08 Å", "H2": "2 O at 1.18 Å (178° apart)", "H3, H4 and H5": "1 O at 0.97 to 0.98 Å, facing 1 O at 1.78 to 1.84 Å (O–H···O 168 to 178°)", "C1": "1 H at 1.08 Å and 2 C at 1.39 Å (C–C–C 125°)", "C2": "2 O at 1.23 and 1.29 Å (121° apart) and 1 C at 1.52 Å", "C3": "3 C (1 at 1.39, 1 at 1.42 and 1 at 1.52 Å)", "O1, O2 and O3": "2 H at 0.97 to 0.98 Å (105 to 107° apart) and 1 Mg at 2.04 to 2.08 Å", "O4": "1 H at 1.18 Å and 1 C at 1.29 Å", "O5": "1 C at 1.23 Å"}, "lowest_mixture_of_other_formulas": [{"formula": "H2O", "space_group": "R-3", "share_of_atoms": 0.585, "formation_energy_eV_per_atom": -1.067, "structure_is_from": "the Materials Project"}, {"formula": "C", "share_of_atoms": 0.183}, {"formula": "MgCO3", "space_group": "R-3c", "share_of_atoms": 0.122, "formation_energy_eV_per_atom": -2.26, "structure_is_from": "the Materials Project"}, {"formula": "CO2", "space_group": "Pa-3", "share_of_atoms": 0.11, "formation_energy_eV_per_atom": -1.384, "structure_is_from": "the Materials Project"}], "energy_above_that_mixture_meV_per_atom": 81}, "measured": ["Measured at 150 K: a = 6.447 Å, b = 9.942 Å, c = 6.455 Å and β = 115.15° (Dale et al., Acta Crystallographica C, 2003; COD 2013721). The relaxed volume is 4.1% smaller. In the measured cell, the relaxed fractional coordinates put every atom but H within 0.12 Å of its measured place, and every H within 0.23 Å. A measured place of H is often rough, above all where it was found with X-rays, which hardly see H and put it too near the atom that it is bonded to.", "Measured: volume 9.13 Å³/atom (150 K, diffraction)."], "structure": {"cell": {"a": 6.197, "b": 9.935, "c": 6.403, "beta": 114.4}, "sites": [["Mg", "1a", 0, 0, 0], ["H", "2j", 0.5, 0.2552, 0], ["H", "2n", 0.1896, 0.5, 0.3775], ["H", "4o", 0.0696, 0.267, 0.1341], ["H", "4o", 0.2876, 0.078, 0.418], ["H", "4o", 0.2839, 0.0784, 0.7927], ["C", "2j", 0.5, 0.3638, 0], ["C", "4o", 0.2945, 0.3334, 0.5868], ["C", "4o", 0.3927, 0.4288, 0.7892], ["O", "2i", 0, 0.2089, 0], ["O", "2m", 0.2389, 0, 0.856], ["O", "2m", 0.2699, 0, 0.3196], ["O", "4o", 0.1922, 0.381, 0.3812], ["O", "4o", 0.3172, 0.211, 0.6208]], "relaxed_in": "r²SCAN+rVV10", "before_relaxation": {"source": "a measured one from the Crystallography Open Database", "space_group": "P2/m", "cell": {"a": 6.447, "b": 9.942, "c": 6.455, "beta": 115.15}, "sites": [["Mg", "1a", 0, 0, 0], ["H", "2j", 0.5, 0.2686, 0], ["H", "2n", 0.193, 0.5, 0.38], ["H", "4o", 0.058, 0.26, 0.112], ["H", "4o", 0.27, 0.066, 0.408], ["H", "4o", 0.274, 0.066, 0.816], ["C", "2j", 0.5, 0.3642, 0], ["C", "4o", 0.293, 0.3331, 0.5877], ["C", "4o", 0.3925, 0.4294, 0.7898], ["O", "2i", 0, 0.2079, 0], ["O", "2m", 0.2395, 0, 0.8715], ["O", "2m", 0.2537, 0, 0.323], ["O", "4o", 0.1954, 0.38, 0.3824], ["O", "4o", 0.31, 0.2118, 0.623]]}}, "notes_on_the_results": {"notes": ["DFT reaches this structure both by itself and after a learned potential has taken the relaxation's first steps. No distortion of lower symmetry was looked for, except any that an order of spins or orbitals brings, so the crystal may be unstable against one.", "The strongest bonds, judged by their lengths, form separate C₁₀H₄O₈ and MgO₆H₁₂ groups, and the shortest contact between those is H–O at 1.78 Å. Between atoms other than H it is O–O at 2.74 Å.", "No moments survive from a start with parallel spins.", "The band gap is indirect, from the zone-boundary point k = (0.5, 0.5, 0) to the zone-boundary point k = (0, 0.5, 0.5). The least direct gap lies at a point near k = (0.28, 0.5, 0.36). Here k is in the reciprocal axes of the conventional cell."]}, "run_times": {"relaxation_and_ground_state": ["The learned potential PET-MAD, first guess at the structure, which DFT may not use (41 atoms): 28 s on 4 vCPUs (AMD EPYC).", "r²SCAN+rVV10 single point, 2 runs (41 atoms, spin-polarised): 9 s (24 k-points) and 11 s (32 k-points) on 16 vCPUs (AMD EPYC).", "r²SCAN+rVV10 relaxation, 5 runs (41 atoms): from 8 s (32 k-points, 2 steps) to 16 s (24 k-points, 11 steps) on 16 vCPUs (AMD EPYC), summing to 61 s.", "r²SCAN+rVV10 single point with band energies, 2 runs (41 atoms, 32 k-points): 11 s (bands at 86 k-points) and 13 s (bands at 50 k-points) on 16 vCPUs (AMD EPYC).", "Together these used 30 vCPU-minutes."]}}